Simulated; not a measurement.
{"formula": "TiVGeC", "space_group": "P-3m1", "property": "Bader charges", "method": {"name": "r²SCAN, with Bader's analysis of the density", "program": "our DFT code", "known_error": "In our tests on over 100 crystals, our DFT code's and VASP's mean charges of an element differed by 0.01 e in the median, and by about 0.3 e at most, in perchlorates, where our DFT code's match a calculation with all the electrons."}, "notes": ["Sites are numbered by element in the order of the structure's list, and are given only where an element's atoms differ by 0.05 e or more.", "A Bader charge is not an oxidation state: in a salt it's usually smaller, and in an alloy it also counts how the atoms share the space.", "Our own script averages the atoms' charges, and gives any maximum of the density on a bond between two like atoms of a non-metal or metalloid to those atoms.", "Electrons between the atoms, as in an electride, count as an atom's unless the density has a maximum there."], "values": {"mean_charges_e": {"Ti": 1.52, "V": 1.28, "Ge": -0.9, "C": -1.91}, "charges_of_unlike_sites_e": {"C1": -2.02, "C2": -1.79}, "mean_basin_volumes_Å3": {"Ti": 9.2, "V": 9.1, "Ge": 19.9, "C": 11.9}}, "structure": {"cell": {"a": 3.042, "c": 12.472}, "sites": [["Ti", "2d", "1/3", "2/3", 0.0935], ["V", "2d", "1/3", "2/3", 0.4162], ["Ge", "2d", "1/3", "2/3", 0.7402], ["C", "1a", 0, 0, 0], ["C", "1b", 0, 0, 0.5]], "relaxed_in": "r²SCAN", "starting_structure": "a calculated one, made by putting other elements into a structure from the Materials Project or the Crystallography Open Database and relaxing it with the learned potential PET-OMat"}, "ground_state": {"method": "r²SCAN", "program": "our DFT code", "energy_above_hull_meV_per_atom": 3, "magnetic_order": "none"}, "run_times": {"this_property": ["Our DFT code, r²SCAN single point with Bader charges (8 atoms, 972 k-points): 15 s on 4 vCPUs (AMD EPYC)."]}}